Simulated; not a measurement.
{"material": "amorphous Hf₆₃Si₂₇Ta₁₀ oxide", "nominal_atomic_percent": {"Hf": 20.66, "O": 67.21, "Si": 8.85, "Ta": 3.28}, "how_its_cells_were_made": "The learned potential PET-MAD-S 1.6 cooled 6 melts of about 100 atoms (starting temperature 4200 to 4400 K) at 93 to 97 K/ps, with its pressure corrected to DFT's, to 45% of their starting temperature, and then to 300 K in a few ps. VASP, in r²SCAN+rVV10 without spin, then relaxed each glass's atoms and volume at 0 K. Springs kept the hot anions from pairing. So fast a quench leaves more disorder than a real glass has, and the composition may really crystallise or unmix.", "cell": "Number 5 of 6. One cell's values scatter about the glass's.", "atoms_in_the_cell": {"Hf": 21, "O": 67, "Si": 10, "Ta": 2}, "structure": {"method": "A learned potential's quench, last relaxed in r²SCAN+rVV10 by our DFT code.", "cubic_cell_side_angstrom": 10.938, "positions_angstrom": {"Hf": [[4.87, 7.32, 9.36], [1.86, 5.91, 2.89], [9.62, 3.48, 7.34], [1.38, 7.56, 10.74], [10.11, 6.92, 5.6], [9.48, 5.4, 2.14], [6.89, 9.54, 7.74], [4.49, 7.53, 1.91], [5.58, 5.8, 4.61], [1.87, 2.56, 8.46], [2.23, 5.8, 6.34], [1.42, 10.89, 0.04], [8.75, 1.83, 3.98], [0.12, 8.65, 2.83], [10.1, 10.8, 8.8], [7.33, 6.08, 7.84], [0.98, 0.4, 5.66], [0.6, 3.46, 4.91], [1.76, 8.83, 7.66], [4.3, 0.65, 7.79], [4.86, 3.95, 7.36]], "O": [[0.21, 10.15, 7.19], [4.18, 5.12, 5.81], [8.1, 10.83, 3.74], [0.8, 7.33, 6.95], [5.2, 5.49, 8.56], [0.5, 6.01, 9.99], [5.45, 7.82, 4.63], [0.76, 1.09, 9.35], [6.89, 2.36, 4.27], [9.41, 3.22, 5.35], [6.19, 4.62, 3.13], [10.46, 4.03, 0.45], [8.47, 9.74, 8.84], [8.01, 5.76, 0.92], [0.54, 4.3, 2.78], [6.01, 7.74, 7.68], [2.61, 4.3, 7.52], [3.82, 0.22, 4.12], [6.71, 3.15, 7.83], [3.38, 7.62, 6.5], [4.57, 1.99, 6.09], [4.03, 2.44, 8.6], [2.96, 0.03, 1.49], [9.92, 8.86, 4.66], [7.25, 2.03, 10.22], [2.82, 7.63, 9.18], [3.48, 8.94, 3.24], [6.63, 5.19, 6.2], [9.83, 0.44, 5.38], [4.42, 2.73, 3.5], [1.14, 9.14, 1.14], [1.26, 10.38, 3.55], [1.97, 3.67, 10.23], [2.22, 2.03, 4.84], [10.1, 10.76, 10.87], [4.26, 8.83, 0.31], [4.96, 10.07, 6.44], [7.01, 7.23, 9.91], [3.1, 10.82, 9.73], [0.12, 6.8, 1.74], [2.67, 6.78, 1.15], [0.03, 1.96, 3.67], [9.32, 6.2, 3.91], [2.42, 0.72, 7.26], [3.89, 6.17, 3.28], [6.44, 0.63, 8.08], [8.65, 7.14, 6.82], [9.43, 9.33, 1.98], [7.81, 9.69, 6.05], [6.35, 2.26, 1.71], [9.01, 3.5, 2.61], [0.52, 2.32, 6.68], [1.09, 7.26, 4.13], [0.78, 9.22, 9.5], [5.18, 6.29, 0.29], [0.09, 3.7, 8.74], [8.91, 1.66, 8.21], [6.48, 7.69, 1.8], [9.38, 1.19, 1.91], [5.21, 0.56, 0.06], [0.06, 5.06, 6.18], [2.26, 9.66, 5.79], [7.51, 10.84, 0.81], [5.12, 9.62, 9.08], [8.73, 4.84, 8.37], [2.06, 4.82, 4.63], [1.05, 1.65, 1.02]], "Si": [[6.6, 1.22, 0.52], [3.82, 1.81, 4.67], [6.8, 6.72, 0.51], [2.82, 10.45, 2.97], [9.07, 10.67, 1.19], [0.54, 4.41, 10.14], [8.86, 10.1, 4.94], [7.31, 1.89, 8.61], [6.0, 3.01, 3.11], [4.44, 10.21, 10.46]], "Ta": [[10.73, 2.64, 1.86], [4.06, 8.93, 5.29]]}}, "density": {"method": "The volume that VASP's r²SCAN+rVV10 gave after the learned potential's quench.", "known_error": "It was 4% from the measured density (root mean square) in 45 oxide glasses and dense films.", "g_per_cm3": 6.93}, "thermal_conductivity": {"method": "Calculated by the harmonic theory of Allen and Feldman, in r²SCAN+rVV10 without spin, by our plane-wave PAW DFT code. That relaxed the cell's atoms again at its volume, to 0.003 eV/Å, and found its force constants by perturbation theory, at 500 eV and Γ. They were interpolated to 4×4×4 wavevectors, with the long-ranged forces of the Born charges. A mode's diffusivity sums its couplings to the others by the heat flux, and we gave that sum's delta function a Gaussian's standard deviation of 1.2 meV, which is four spacings of the lower half of the modes. The modes have Bose–Einstein statistics, and the structure is frozen at every temperature. Anharmonicity, the long free paths of sound waves, any electrons' heat and a film's interfaces are left out.", "known_error": "It usually reads low, and it failed its check on films. For about 55 bulk oxide glasses at room temperature, it gave a median 0.8 of the measured value, and 0.65 to 1.1 for eight in ten. About a quarter of those were measured as diffusivities, which we multiplied by our own heat capacities. For 19 oxide and nitride films the median was 0.8 too, but that range was 0.5 to 1.6, and it predicted the changes between one laboratory's films no better than assuming none. In–Zn and In–Ga–Zn oxides read 0.45 to 0.75, and no oxide of Hf or Zr could be checked. Other temperatures are nearly unchecked, and the cold values can be much lower still, as Si₃N₄'s was at 100 K.", "at_300_k_w_per_m_k": 0.639, "along_x_y_and_z_at_300_k_w_per_m_k": [0.575, 0.692, 0.651], "by_temperature_w_per_m_k": {"100 K": 0.32, "150 K": 0.438, "200 K": 0.526, "250 K": 0.591, "300 K": 0.639, "400 K": 0.702, "500 K": 0.738, "600 K": 0.761}}, "dielectric_response": {"method": "Perturbation theory in r²SCAN+rVV10 by our DFT code, on a shifted 2×2×2 mesh, with the ions' part from the harmonic modes at Γ. One soft mode can dominate that part in a cell.", "known_error": "These weren't themselves checked against measurements. In 356 oxide cells both constants were a median 2% above those of a method in VASP, whose static constant erred by about 25% against measured oxides. That one was 1.6 to 1.8 times too high for five of nine films with much La or Zr, and only 0.4 to 0.6 of the four highest measured constants, those of Nb₂O₅, SrTa₂O₆, LaLuO₃ and a bismuth borate.", "electronic_dielectric_constant": 3.58, "static_dielectric_constant": 13.4, "mean_born_charges_e": {"Hf": 4.8, "O": -2.19, "Si": 3.53, "Ta": 5.41}}, "run_times": ["r²SCAN+rVV10 relaxation, perturbation theory with a field and Allen–Feldman sums in our DFT code (100 atoms): 732 s on 16 vCPUs (AMD EPYC)."]}